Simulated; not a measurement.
{"formula": "Ca2Pt2As", "space_group": "Immm", "property": "plasma frequency and Fermi velocity", "method": {"name": "r²SCAN", "program": "The DFT code and BoltzTraP2 26.3.1", "known_error": "In our tests on 28 metals, its plasma frequencies missed the measured ones by 13% in the median and were mostly too high, most of all in the magnets Fe and FeSn, at 1.7 and 2.6 times the measured."}, "notes": ["BoltzTraP2 interpolated the bands from 2189 irreducible k-points. The sums over the Fermi surface are at 300 K, without spin–orbit coupling. The plasma frequency is Drude's, unscreened. All electrons are taken to have one mean free path λ, which isn't calculated. Correlations that make electrons heavier are left out."], "caution": "Some of these results are doubtful; see the notes after them.", "structure": {"cell": {"a": 4.388, "b": 5.517, "c": 8.612}, "sites": [["Ca", "4i", 0, 0, 0.3056], ["Pt", "4g", 0, 0.2571, 0], ["As", "2b", 0, 0.5, 0.5]], "relaxed_in": "r²SCAN", "starting_structure": "a calculated one from the Alexandria database"}, "values": {"plasma_frequency_eV": 4.05, "rms_fermi_velocity_1e5_m_per_s": 9.22, "resistivity_times_mean_free_path_1e-16_ohm_m2": 28.9, "lowest_plasma_frequency_eV": 0.48, "highest_plasma_frequency_eV": 6.84, "resistivity_times_mean_free_path_along_best_axis_1e-16_ohm_m2": 10.2, "resistivity_times_mean_free_path_along_worst_axis_1e-16_ohm_m2": null}, "ground_state": {"method": "r²SCAN", "program": "dft", "energy_above_hull_meV_per_atom": 79, "magnetic_order": "none"}, "notes_on_the_results": {"notes": ["The plasma frequency is 6.84 eV along a, 1.48 along b and 0.48 along c, with a root mean square of 4.05. On their own k-mesh, these sums have 0.15 states per eV and atom at the Fermi level.", "The resistivity times λ is 10.2 × 10⁻¹⁶ Ω m² along a, 192 along b and 1400 along c, with a harmonic mean of 28.9. A product of over 999 isn't given as a value, since it is only rough, and the k-mesh's noise can make it far too low.", "Its free electrons move almost only along one direction. Such a metal often opens a gap by a Peierls distortion, which needs a larger cell or less symmetry than the relaxation allows."]}, "run_times": {"this_property": ["r²SCAN single point with band energies, 5 runs (5 atoms, 480 k-points): from 13 s (bands at 130 k-points) to 22 s (bands at 320 k-points) on 4 vCPUs (AMD EPYC), summing to 85 s.", "r²SCAN single point with band energies, 2 runs (5 atoms, 480 k-points): 8 s (bands at 908 k-points) and 16 s (bands at 2,189 k-points) on 16 vCPUs (AMD EPYC).", "BoltzTraP2, band interpolation and Boltzmann transport, 4 runs (5 atoms, 3 bands): from 4 s (130 irreducible k-points) to 29 s (2,189 irreducible k-points) on 4 vCPUs (AMD EPYC), summing to 46 s.", "Together these used 15 vCPU-minutes."]}}